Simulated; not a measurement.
{"formula": "CsNd2Ag3Te5", "space_group": "Cmcm", "property": "relaxed structure and formation energy", "method": {"name": "r²SCAN+rVV10", "program": "our DFT code"}, "notes": ["A learned potential took the relaxation's first steps, and DFT finished it. No distortion of lower symmetry was looked for, except any that an order of spins or orbitals brings, so the crystal may be unstable against one.", "The values with spin–orbit coupling rest on a further run, with no atom moved. All the others leave it out. In our tests on six compounds, our DFT code and VASP differed by 0.01 eV per atom on average in the coupling's effect on the formation energy.", "The hull is built from a list of measured and predicted phases of these elements, in the same method. Most of those were relaxed by a learned potential and then loosely by DFT, which in a few left the potential's cell as it was.", "A label such as Ag1 counts that element's sites, in the structure's order.", "The formation energy is relative to bcc Cs, fcc Ag, double hcp Nd and trigonal Te.", "Our list of phases has no other structure of this formula, so none was compared.", "Nd is calculated as trivalent, with its 4f electrons held in the core, so their moment and levels are left out. Its PAW file is pslibrary's, regenerated with an added f projector that was set by agreement with VASP.", "Holding 4f in the core leaves false steps in formation energy from one lanthanide to the next. The energy above the hull mostly cancels these steps. A frozen 4f shell overstates the lanthanides' contraction. In our r²SCAN tests against measured cells, insulators' volumes were typically 2% too large with Pr or Nd and 1 to 2% too small with Dy to Tm, against 0.5% too large with Y, La or Lu.", "r²SCAN+rVV10 puts Cu's and Ag's filled d levels too high, so such a compound's gap is typically 0.6 to 1.1 eV too narrow, and can close.", "With spin–orbit coupling a gap in r²SCAN+rVV10 is usually too narrow, so it needn't be nearer the real one than the gap without.", "Its values with spin–orbit coupling are our DFT code's without it, plus the changes that VASP finds in r²SCAN, since our DFT code can't add it with our PAW files that hold 4f electrons in the core."], "values": {"formation_energy_eV_per_atom": -1.072, "energy_above_hull_meV_per_atom": 0, "band_gap_eV": 1.18, "gap_is_direct": false, "least_direct_gap_eV": 1.35, "density_g_per_cm3": 6.55, "volume_Å3_per_atom": 31.89, "magnetic_order_without_4f_moments": "none", "formation_energy_with_spin_orbit_eV_per_atom": -1.061, "band_gap_with_spin_orbit_eV": 0.99, "least_direct_gap_with_spin_orbit_eV": 1.16, "dimensions_of_bonding": 3, "is_polar": false, "nearest_neighbours_Å": {"Ag–Te": 2.78, "Nd–Te": 3.13, "Cs–Te": 3.79}, "neighbours": {"Cs": "8 Te (2 at 3.79, 2 at 3.80 and 4 at 3.85 Å)", "Ag1": "4 Te (2 at 2.78 and 2 at 2.93 Å) and 4 Nd at 3.78 Å [AgTe₄ tetrahedron]", "Ag2": "4 Te (2 at 2.82, 1 at 2.83 and 1 at 2.92 Å), 1 Ag at 2.95 Å and 2 Nd at 3.67 Å [AgTe₄ tetrahedron, angles 102 to 118°]", "Nd": "6 Te at 3.13 to 3.23 Å and 5 Ag (2 at 3.67, 2 at 3.78 and 1 at 3.82 Å) [NdTe₆ octahedron, angles 83 to 95°]", "Te1": "2 Ag at 2.78 Å (112° apart), 2 Nd at 3.13 Å and 2 Cs at 3.79 Å", "Te2": "2 Ag at 2.82 Å (110° apart), 3 Nd (1 at 3.15 and 2 at 3.23 Å) and 1 Cs at 3.80 Å", "Te3": "3 Ag (1 at 2.83, 1 at 2.92 and 1 at 2.93 Å), 2 Nd at 3.18 Å and 2 Cs at 3.85 Å"}, "lowest_mixture_of_other_formulas": [{"formula": "Nd5Te9", "space_group": "P-4", "share_of_atoms": 0.424, "formation_energy_eV_per_atom": -1.601, "structure_is_by_analogy": true}, {"formula": "CsAg3Te2", "space_group": "C2/m", "share_of_atoms": 0.364, "formation_energy_eV_per_atom": -0.478, "structure_is_from": "the Materials Project"}, {"formula": "CsNdTe2", "space_group": "R-3m", "share_of_atoms": 0.121, "formation_energy_eV_per_atom": -1.686, "structure_is_from": "the Materials Project"}, {"formula": "Ag", "share_of_atoms": 0.091}], "energy_above_that_mixture_meV_per_atom": -15}, "measured": ["Measured at an unlisted temperature: a = 4.609 Å, b = 16.217 Å and c = 18.749 Å (Meng et al., Inorganic Chemistry, 2014; COD 4340034). The relaxed volume is 0.1% larger. In the measured cell, the relaxed fractional coordinates put every atom within 0.06 Å of its measured place.", "Measured: volume 31.85 Å³/atom (293 K, diffraction)."], "structure": {"cell": {"a": 4.612, "b": 16.144, "c": 18.847}, "sites": [["Cs", "4c", 0, 0.0583, 0.25], ["Ag", "4c", 0, 0.34, 0.25], ["Ag", "8f", 0, 0.4146, 0.5277], ["Nd", "8f", 0, 0.1909, 0.5935], ["Te", "4c", 0, 0.7443, 0.25], ["Te", "8f", 0, 0.1714, 0.0731], ["Te", "8f", 0, 0.4411, 0.1209]], "relaxed_in": "r²SCAN+rVV10", "before_relaxation": {"source": "a measured one from the Crystallography Open Database", "space_group": "Cmcm", "cell": {"a": 4.609, "b": 16.217, "c": 18.749}, "sites": [["Cs", "4c", 0, 0.0592, 0.25], ["Ag", "4c", 0, 0.341, 0.25], ["Ag", "8f", 0, 0.4144, 0.5309], ["Nd", "8f", 0, 0.1909, 0.5937], ["Te", "4c", 0, 0.746, 0.25], ["Te", "8f", 0, 0.1737, 0.0729], ["Te", "8f", 0, 0.4397, 0.1195]]}}, "notes_on_the_results": {"notes": ["Through its 4 Te, Ag1 shares edges with 4 Nd, and corners with 6 Ag (Ag–Te–Ag 112 to 161°). Through its 4 Te, Ag2 shares edges with 1 Ag and 3 Nd, and corners with 4 Ag (Ag–Te–Ag 110 to 161°) and 4 Nd. Through its 6 Te, Nd shares edges with 5 Ag and 4 Nd, and corners with 4 Ag and 1 Nd (Nd–Te–Nd 141°). That count leaves out Cs.", "The relaxed crystal is itself among the listed phases, one from the Materials Project, and the Materials Project or the COD lists a sample in its space group.", "No moments survive from a start with parallel spins.", "The band gap is indirect, from Γ to the zone-boundary point k = (0, 1, 0). The least direct gap lies at Γ. Here k is in the reciprocal axes of the conventional cell.", "In VASP's r²SCAN, the gap with spin–orbit coupling is 1.02 eV, against 1.21 eV without it. Its band edges weren't searched for again with spin–orbit coupling, so its gap with that may be too wide."], "on_the_method": {"known_error": "On compounds with a large volume per atom in our tests, it missed measured formation enthalpies by 0.06 eV per atom and volumes by 1.7% on average. Its competing phases and elements may have used any of our builds. Put on one zero, their energies agreed within 0.13 meV per atom in nine of ten, but about one magnetic run in fifty ended in another state."}}, "run_times": {"relaxation_and_ground_state": ["The learned potential PET-OMat, first guess at the structure, which DFT may not use (22 atoms): 12 s on 4 vCPUs (AMD EPYC).", "Our DFT code, r²SCAN+rVV10 single point, 2 runs (22 atoms): 46 s (20 k-points, spin-polarised) and 56 s (54 k-points) on 4 vCPUs (AMD EPYC).", "Our DFT code, r²SCAN+rVV10 relaxation (22 atoms, 20 k-points, 5 steps): 49 s on 4 vCPUs (Intel Xeon 6975P-C).", "Our DFT code, r²SCAN+rVV10 single point with band energies, 2 runs (22 atoms, 20 k-points): 8 s (bands at 8 k-points) and 24 s (bands at 29 k-points) on 16 vCPUs (AMD EPYC)."]}}